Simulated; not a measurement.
{"formula": "Zn4MnOS4", "space_group": "Cm", "property": "relaxed structure and formation energy", "method": {"name": "r²SCAN", "program": "dft", "known_error": "On compounds other than oxides and halides in our tests, it missed measured formation enthalpies by 0.06 eV per atom and volumes by 1.6% on average. Its competing phases and elements may have used any of our builds. Put on one zero, their energies agreed within 0.13 meV per atom in nine of ten, but about one magnetic run in fifty ended in another state."}, "notes": ["A learned potential took the relaxation's first steps, and DFT finished it. No distortion of lower symmetry was looked for, except any that an order of spins or orbitals brings, so the crystal may be unstable against one.", "The hull is built from a list of measured and predicted phases of these elements, in the same method. Most of those were relaxed by a learned potential and then loosely by DFT, which in a few left the potential's cell as it was.", "In our tests the cohesive energies of 22 transition metals missed by 0.4 eV per atom on average, and a compound carries its elements' errors in proportion.", "A label such as Zn1 counts that element's sites, in the structure's order.", "Our list of phases has no other structure of this formula, so none was compared.", "Its gap is called direct or indirect in the zone of the magnetic cell, which is twice as large as the crystal's primitive cell and folds its bands.", "r²SCAN can choose the wrong magnetic order, or give one to a crystal that really has none."], "caution": "Some of these results are doubtful; see the notes after them.", "structure": {"cell": {"a": 12.325, "b": 3.707, "c": 9.156, "beta": 120.44}, "sites": [["Zn", "2a", 0, 0, 0], ["Zn", "2a", 0.1848, 0, 0.752], ["Zn", "2a", 0.372, 0, 0.5915], ["Zn", "2a", 0.6198, 0, 0.4305], ["Mn", "2a", 0.805, 0, 0.1882], ["O", "2a", 0.1954, 0, 0.5416], ["S", "2a", 0.4103, 0, 0.3638], ["S", "2a", 0.6026, 0, 0.1642], ["S", "2a", 0.7879, 0, 0.9163], ["S", "2a", 0.989, 0, 0.7397]], "relaxed_in": "r²SCAN", "before_relaxation": {"source": "a calculated one, made by putting other elements into a structure from the Materials Project or the Crystallography Open Database and relaxing it with the learned potential PET-OMat", "space_group": "Cm", "cell": {"a": 12.404, "b": 3.743, "c": 9.215, "beta": 119.7}, "sites": [["Zn", "2a", 0, 0, 0], ["Zn", "2a", 0.1855, 0, 0.755], ["Zn", "2a", 0.3727, 0, 0.5914], ["Zn", "2a", 0.6167, 0, 0.4277], ["Mn", "2a", 0.8028, 0, 0.1863], ["O", "2a", 0.1949, 0, 0.5418], ["S", "2a", 0.4075, 0, 0.3602], ["S", "2a", 0.6029, 0, 0.1625], ["S", "2a", 0.7883, 0, 0.9186], ["S", "2a", 0.9883, 0, 0.7388]]}}, "values": {"formation_energy_eV_per_atom": -1.076, "energy_above_hull_meV_per_atom": 91, "cohesive_energy_eV_per_atom": 3.45, "band_gap_eV": 1.77, "gap_is_direct": true, "least_direct_gap_eV": 1.77, "density_g_per_cm3": 4.24, "volume_Å3_per_atom": 18.03, "magnetic_order": "antiferromagnetic", "kind_of_order_is_decided_in_this_method": true, "net_moment_μB_per_formula_unit": 0.0, "dimensions_of_bonding": 3, "is_polar": true, "nearest_neighbours_Å": {"Zn–O": 1.98, "Zn–S": 2.32, "Mn–S": 2.36}, "neighbours": {"Zn1": "4 S at 2.32 Å [ZnS₄ tetrahedron, angles 101 to 113°]", "Zn2 and Zn3": "1 O at 1.98 to 2.00 Å and 3 S at 2.32 to 2.36 Å [ZnOS₃ tetrahedron, angles 100 to 121°]", "Zn4": "2 O at 2.09 Å (125° apart) and 2 S at 2.33 and 2.34 Å [ZnO₂S₂ tetrahedron, angles 103 to 125°]", "Mn": "4 S (2 at 2.36 and 2 at 2.39 Å) [MnS₄ tetrahedron, angles 103 to 116°]", "O": "4 Zn (1 at 1.98, 1 at 2.00 and 2 at 2.09 Å)", "S1": "2 Zn at 2.33 and 2.36 Å and 2 Mn at 2.36 Å", "S2 and S3": "3 Zn at 2.32 to 2.34 Å and 1 Mn at 2.39 Å", "S4": "4 Zn (3 at 2.32 and 1 at 2.36 Å)"}, "shortest_distances_of_other_pairs_Å": {"Zn–Zn": 3.22, "Zn–Mn": 3.6, "Mn–Mn": 3.71}, "lowest_mixture_of_other_formulas": [{"formula": "ZnS", "space_group": "F-43m", "share_of_atoms": 0.8, "formation_energy_eV_per_atom": -0.982, "structure_is_from": "the Materials Project"}, {"formula": "MnO", "space_group": "I-4m2", "share_of_atoms": 0.2, "formation_energy_eV_per_atom": -1.911, "structure_is_from": "our own calculations"}], "energy_above_that_mixture_meV_per_atom": 91}, "notes_on_the_results": {"notes": ["Through its 4 S, Zn1 shares corners with 9 Zn (Zn–S–Zn 106 to 115°) and 3 Mn. Through their 1 O and 3 S, Zn2 and Zn3 each share corners with 10 Zn (Zn–O/S–Zn 104 to 117°) and 2 Mn. Through its 2 O and 2 S, Zn4 shares corners with 9 Zn (Zn–O/S–Zn 104 to 125°) and 3 Mn. Through its 4 S, Mn shares corners with 10 Zn and 2 Mn (Mn–S–Mn 103°).", "The formation energy is relative to hcp Zn, antiferromagnetic δ-Mn (lower in r²SCAN than its usual form), O₂ molecules and orthorhombic S₈.", "The MnO in the mixture lies 37 meV per atom below its usual form, which is in space group Fm-3m (COD 9006658).", "Without a U, the gap in r²SCAN of a compound with moments on an open d shell can be several times too narrow."]}, "run_times": {"relaxation_and_ground_state": ["r²SCAN single point, 8 runs (spin-polarised): from 14 s (10 atoms, 60 k-points, light settings) to 26 s (10 atoms, 128 k-points, light settings) on 4 vCPUs (AMD EPYC), summing to 2.6 min.", "r²SCAN single point, 7 runs (spin-polarised): from 8 s (20 atoms, 36 k-points, light settings) to 41 s (20 atoms, 120 k-points) on 16 vCPUs (AMD EPYC), summing to 1.9 min.", "r²SCAN relaxation, 2 runs (spin-polarised, 5 steps): 13 s (10 atoms, 54 k-points) and 23 s (20 atoms, 36 k-points) on 16 vCPUs (AMD EPYC).", "r²SCAN single point with band energies, 2 runs (20 atoms, 120 k-points, spin-polarised): 33 s (bands at 7 k-points) and 80 s (bands at 144 k-points) on 16 vCPUs (AMD EPYC).", "Together these used 81 vCPU-minutes."]}}